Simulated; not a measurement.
{"formula": "Ca4RhAg2", "space_group": "R-3m", "property": "orbital make-up of the electronic states", "method": {"name": "r²SCAN, with Löwdin's projections of the states", "program": "our DFT code", "known_error": "In our tests on 61 crystals, our DFT code and VASP agreed within 0.05 eV on a centre and 1 point on a share nine times in ten, but another choice of orbitals often changes a share by 10 to 60% of itself, and typically moves a centre by 0.1 eV, or by 0.3 for an early metal's d and 0.7 for a metal's p."}, "notes": ["Our DFT code projects the states on free atoms' orbitals, made orthogonal by Löwdin's method, and our own script averages over energy, so counts and shares are approximate.", "A shell's centre is the mean energy of the middle 80% of its filled states, over all its element's atoms, and its marks are the means around their 10% and 90% points. Its count includes its share of the bonds, so a formally empty shell has one too.", "Energies are from the Fermi level, and states are counted down to −12 eV. A shell may have gaps between its marks, so its centre is a mean and needn't be a level. Weight in a distant band can pull a mark far out, and the centre too.", "Densities of states are of both spins, and are converged to about 5%, except beside narrow peaks and in dips. Those at the Fermi level are averaged over about 0.1 eV, so beside a steep edge they take in its tail.", "The empty d shell of Ca is projected on for the shares, and not for the counts.", "The d shell of Ca is wide enough to take in part of the neighbours' states, so its weight at the Fermi level can be too high."], "caution": "Some of these results are doubtful; see the notes after them.", "values": {"filled_shells": {"Rh 4d": {"electrons_per_atom": 9.0, "centre_eV": -1.58, "lower_mark_eV": -2.1, "upper_mark_eV": -1.1}, "Ag 4d": {"electrons_per_atom": 9.9, "centre_eV": -5.17, "lower_mark_eV": -5.3, "upper_mark_eV": -5.1}}, "states_at_the_fermi_level_per_eV_per_atom": 0.46, "mean_states_per_eV_per_atom_in_ranges_from_the_fermi_level": {"−1.5 to 0 eV": 0.7, "−0.3 to 0 eV": 0.54, "0 to 0.3 eV": 0.4, "0 to 1.5 eV": 0.61}, "shares_at_the_fermi_level_percent": {"Ca 3d": 46, "Rh 4d": 8, "Ag 4d": 2, "the rest": 44}, "states_at_the_fermi_level_per_eV_per_atom_of_its_element": {"Ca 3d": 0.37, "Rh 4d": 0.25, "Ag 4d": 0.026}}, "structure": {"cell": {"a": 5.063, "c": 25.037}, "sites": [["Ca", "6c", 0, 0, 0.1207], ["Ca", "6c", 0, 0, 0.371], ["Rh", "3a", 0, 0, 0], ["Ag", "6c", 0, 0, 0.2513]], "relaxed_in": "r²SCAN", "starting_structure": "a calculated one from the Alexandria database"}, "ground_state": {"method": "r²SCAN", "program": "our DFT code", "energy_above_hull_meV_per_atom": 73, "magnetic_order": "none"}, "notes_on_the_results": {"notes": ["Within 1.5 eV of the Fermi level the density of states, per eV and atom and averaged over about 0.1 eV, is highest (3.02) at the lower end of that range. Within 1.5 eV of the Fermi level it is lowest (0.24) at −1.00 eV.", "The rest of the states lies in shells that aren't named, such as most elements' outer s, or in no orbital, as between the atoms. At the Fermi level it is so large that the named shells are a poor description. Most metals' empty p shells aren't projected on, so their neighbours' counts and shares take in part of that weight."]}, "run_times": {"this_property": ["Our DFT code, r²SCAN single point with density of states, 2 runs (7 atoms, 8×8×8 k-mesh, 15×15×15 k-mesh for the density of states): 23 to 24 s each on 16 vCPUs (AMD EPYC).", "Of these, the runs added for the analysis of the shells (methods run: r²SCAN) used 6.1 vCPU-minutes.", "Of these, the runs added for the analysis of the Fermi level (methods run: r²SCAN) used 6.4 vCPU-minutes.", "A calculation may also rest on runs that weren't added for it."]}}